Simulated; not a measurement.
{"formula": "LiMnPaO5", "space_group": "C2/c", "property": "electric field gradients and quadrupole couplings", "method": {"name": "r²SCAN+U (U = 1.7 eV on Mn)", "program": "dft", "known_error": "In our tests on 74 crystals, none a known magnet or with a U, 83 quadrupole couplings lay typically 10% from the measured ones, but small ones can be far off, and in four salts with nearly degenerate d orbitals Fe's Mössbauer splittings were mostly 1.6 to 3 times too large."}, "notes": ["The gradients are for atoms at rest. Vzz is the tensor's principal value of largest size. A coupling is the size of eQVzz/h, for the isotope's tabulated quadrupole moment Q (Stone, IAEA, INDC(NDS)-0833, 2021). A site's number counts its element's sites in the structure's order.", "Spin–orbit coupling is left out, which can move the gradients at and beside Pa. In our tests it moved some heavy elements' by next to nothing, and Bi's in Bi₂Se₃ by over half.", "The gradients are those of the magnetic state, whose order, uneven filling of the orbitals or slight distortion can give a site a gradient or an asymmetry that the structure's symmetry forbids. Where it makes a site's atoms differ, the largest is given. An NQR line leaves out the hyperfine field of that order, which would split it.", "The remaining notes are on the crystal's structure and ground state.", "Few compounds of Pa have been made, so a missing competing phase is likelier than usual.", "In our tests on oxides, the gap in r²SCAN with a U missed measured ones by 0.5 eV on average, and was about as often too wide as too narrow.", "r²SCAN+U can choose the wrong magnetic order, or give one to a crystal that really has none."], "caution": "Some of these results are doubtful; see the notes after them.", "values": {"sites": {"Li": {"Vzz_1e21_V_per_m2": 0.073, "asymmetry": 0.2, "isotope": "7Li", "quadrupole_coupling_size_MHz": 0.071, "highest_NQR_line_MHz": 0.035}, "Mn": {"Vzz_1e21_V_per_m2": -1.92, "asymmetry": 0.32, "Vzz_axis": "at 42° to its shortest bond (to O)", "isotope": "55Mn", "quadrupole_coupling_size_MHz": 15.3, "highest_NQR_line_MHz": 4.5}, "Pa": {"Vzz_1e21_V_per_m2": null}, "O1": {"Vzz_1e21_V_per_m2": -8.44, "asymmetry": 0.65, "isotope": "17O", "quadrupole_coupling_size_MHz": 5.22, "highest_NQR_line_MHz": 1.47}, "O2": {"Vzz_1e21_V_per_m2": 4.93, "asymmetry": 0.82, "isotope": "17O", "quadrupole_coupling_size_MHz": 3.05, "highest_NQR_line_MHz": 0.832}, "O3": {"Vzz_1e21_V_per_m2": 5.8, "asymmetry": 0.52, "isotope": "17O", "quadrupole_coupling_size_MHz": 3.59, "highest_NQR_line_MHz": 1.03}}}, "structure": {"cell": {"a": 6.072, "b": 8.83, "c": 6.694, "beta": 109.44}, "sites": [["Li", "4e", 0, 0.3124, 0.25], ["Mn", "4a", 0, 0, 0], ["Pa", "4e", 0, 0.6455, 0.25], ["O", "4e", 0, 0.904, 0.25], ["O", "8f", 0.1331, 0.1854, 0.1186], ["O", "8f", 0.1788, 0.4473, 0.4533]], "relaxed_in": "r²SCAN+U (U = 1.7 eV on Mn)", "starting_structure": "a calculated one from the Alexandria database"}, "ground_state": {"method": "r²SCAN+U", "program": "dft", "energy_above_hull_meV_per_atom": 137, "magnetic_order": "ferromagnetic"}, "notes_on_the_results": {"notes": ["In 10²¹ V/m², Vzz comes out as +86.7 (asymmetry 0.56) at Pa. That isn't given as a value, since the f shell may be partly filled, and this calculation can't be relied on for which of its orbitals are filled.", "By Löwdin's projections, Mn's d orbitals hold 4.96 electrons, and dxy + dx²−y² − (dxz + dyz)/2 − dz² is +0.05, with z along the axis of Vzz. These counts move charge from anions to cations, so they compare only between sites with like neighbours, and to about 0.03 electron. A positive imbalance makes Vzz more positive, but uneven p orbitals, which aren't counted, often outweigh it.", "Where the asymmetry is near 1, Vzz's sign and axis say little."]}, "run_times": {"this_property": ["r²SCAN+U single point with electric field gradients (16 atoms, 288 k-points, spin-polarised): 24 s on 16 vCPUs (Intel Xeon).", "r²SCAN+U single point (16 atoms, 288 k-points, spin-polarised): 16 s on 16 vCPUs (AMD EPYC).", "Together these used 11 vCPU-minutes."]}}